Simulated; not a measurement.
{"material": "amorphous Al₃₆Na₃₁Si₁₇Zr₁₆ oxide", "family": "silicate glasses and oxynitrides", "design": {"base": "Al", "second": "Si", "second_percent": 17, "third": "Na", "third_percent": 31, "fourth": "Zr", "fourth_percent": 16, "nitrogen": 0}, "nominal_atomic_percent": {"Al": 15.29, "Na": 13.16, "O": 57.54, "Si": 7.22, "Zr": 6.79}, "method": "One cell of this glass, which learned potentials quenched from the melt and DFT then relaxed. One cell's values scatter about the glass's. Springs kept the hot anions from pairing. So fast a quench leaves more disorder than a real glass has, and the composition may really crystallise or unmix. VASP then calculated the cells in r²SCAN+rVV10 at one k-point, without spin. A cell counts as relaxed if no force is over 0.15 eV/Å. A learned potential proposes how the ions follow a strain or a field, and directions in which it slides are pinned. That can leave one cell's modulus a fifth too high. The moduli are Voigt's averages, an upper bound. Neighbours are counted within 1.32 times the cation's usual distance to its three nearest anions, and their means are over the cations. The mean bond length averages each kind of bond's median. The formation energy is from the elements' crystals and molecules, whose runs had their own cutoff and k-meshes, with no correction. The electrons' responses are plain r²SCAN's. The spectrum is of independent electrons on a finer mesh, with the empty bands raised by HSE06's shift. Tauc's line is fitted where α is 30,000 to 200,000 per cm, and no gap is given where it ends well below the cells' lowest transitions. The index is at 633 nm, from ε∞ in a finite field, with that spectrum's dispersion.", "check_against_measurements": {"summary": "Against measurements on dense films and bulk glasses of oxides and oxynitrides, this method's mean error, and its root-mean-square error in a change, were: density 1% low and 5% (45 cases); Young's modulus 18% low and 21% (29 cases); index 1% high and 3% (34 cases); dielectric constant κ 3% low and 37% (76 cases); Tauc gap 13% low and 23% (31 cases, and 1 with no value). Over amorphous materials of all sorts, they were 1% high and 2% for 50 bond lengths, and 1% high and 13% for 53 coordination numbers. No formation energy or thermal conductivity was compared.", "properties": {"density": {"bar": "met", "least_change_taken_as_resolved": "12%"}, "Young's modulus": {"bar": "missed, with an error in a change of 21% (23% among films), against a bar of 11% and 64% for predicting no change", "least_change_taken_as_resolved": "26%"}, "refractive index": {"bar": "missed, with an error in a change of 4.1% among films, against a bar of 3.5% and 19% for predicting no change", "least_change_taken_as_resolved": "7%"}, "dielectric constant κ": {"bar": "missed, with an error in a change of 37% (45% among films), against a bar of 15% and 90% for predicting no change", "least_change_taken_as_resolved": "57%"}, "Tauc gap": {"bar": "missed, with an error in a change of 23%, against a bar of 9% and 39% for predicting no change", "least_change_taken_as_resolved": "26%"}, "mean bond length": {"bar": "missed, with an error in a change of 2.7% among films, against a bar of 2% and 22% for predicting no change", "least_change_taken_as_resolved": "4%"}, "mean coordination number": {"bar": "missed, with an error in a change of 13% (15% among films), against a bar of 10% and 69% for predicting no change", "least_change_taken_as_resolved": "17%"}}}, "atoms_in_the_cell": {"Al": 15, "Na": 13, "O": 57, "Si": 7, "Zr": 7}, "density_g_per_cm3": 3.209, "youngs_modulus_gpa": 87.777, "mean_coordination": 4.905, "mean_bond_length_angstrom": 2.066, "formation_energy_ev_per_atom": -3.042, "bulk_modulus_gpa": 65.299, "shear_modulus_gpa": 34.397, "failures": [], "structure_from_the_learned_potential": {"cubic_cell_side_angstrom": 10.864, "positions_angstrom": {"Al": [[1.277, 1.432, 9.681], [4.583, 4.034, 2.451], [1.6, 8.173, 3.031], [7.626, 8.216, 6.108], [5.018, 0.997, 2.657], [6.739, 8.365, 3.081], [9.174, 5.776, 10.738], [3.246, 4.374, 5.252], [0.307, 0.78, 4.795], [5.884, 2.736, 6.279], [3.814, 5.756, 10.363], [2.042, 5.402, 1.701], [10.335, 4.225, 2.297], [5.67, 10.266, 5.723], [10.369, 2.186, 7.477]], "Na": [[6.182, 8.114, 8.708], [2.03, 2.026, 2.417], [8.057, 9.302, 0.591], [10.157, 0.892, 1.654], [2.683, 2.006, 7.077], [0.805, 6.409, 5.108], [6.633, 0.511, 8.466], [8.136, 2.106, 4.07], [9.087, 6.576, 3.216], [1.137, 4.858, 8.854], [3.939, 7.253, 4.388], [8.387, 5.14, 7.4], [8.722, 10.706, 6.87]], "O": [[10.641, 2.298, 4.141], [2.145, 8.692, 1.424], [6.937, 3.703, 5.195], [4.637, 10.842, 4.078], [2.5, 0.382, 8.838], [3.716, 10.271, 6.26], [1.999, 6.343, 0.107], [8.316, 0.852, 0.088], [7.906, 7.061, 0.019], [6.172, 8.75, 4.695], [10.795, 0.557, 10.307], [2.66, 8.611, 9.914], [5.922, 9.016, 1.697], [4.865, 7.121, 0.014], [1.579, 3.85, 5.208], [1.145, 3.964, 1.942], [2.028, 0.662, 4.495], [4.224, 3.188, 6.021], [2.052, 6.508, 3.041], [3.953, 7.935, 7.53], [10.255, 10.665, 3.653], [6.556, 6.592, 2.815], [3.353, 5.677, 8.647], [6.654, 9.477, 6.99], [6.41, 3.297, 7.913], [9.997, 5.662, 1.382], [0.81, 2.635, 8.532], [4.887, 10.143, 9.775], [8.962, 9.838, 9.204], [5.92, 2.227, 10.354], [5.383, 4.815, 9.987], [5.366, 5.977, 6.564], [7.92, 4.481, 10.816], [0.038, 8.24, 10.628], [8.439, 8.832, 2.849], [3.699, 4.907, 1.17], [9.005, 9.126, 5.392], [8.411, 7.586, 7.62], [6.693, 1.377, 2.392], [9.186, 2.936, 1.965], [9.046, 1.501, 8.454], [4.102, 2.452, 2.8], [4.018, 2.728, 8.909], [10.07, 3.588, 6.429], [4.183, 0.198, 1.284], [6.254, 4.126, 1.918], [2.864, 5.938, 6.081], [4.344, 4.991, 3.944], [0.823, 8.578, 7.714], [2.301, 1.829, 0.15], [6.292, 1.045, 6.061], [2.651, 9.015, 4.149], [7.819, 6.623, 5.267], [10.027, 6.03, 9.225], [10.801, 0.818, 6.468], [10.227, 4.807, 4.029], [10.836, 8.144, 3.669]], "Si": [[10.856, 3.659, 4.99], [3.178, 10.434, 4.706], [3.91, 6.337, 7.263], [5.475, 3.375, 9.214], [9.616, 9.204, 3.914], [1.561, 7.955, 0.057], [9.294, 0.488, 9.717]], "Zr": [[6.485, 5.868, 0.738], [4.353, 9.125, 0.54], [7.488, 2.597, 1.0], [6.326, 5.485, 4.78], [9.968, 8.034, 8.722], [3.995, 1.159, 10.27], [2.613, 9.353, 8.001]]}}, "structure_relaxed_by_dft": {"cubic_cell_side_angstrom": 10.824, "positions_angstrom": {"Al": [[1.264, 1.429, 9.641], [4.568, 4.017, 2.435], [1.589, 8.135, 3.042], [7.589, 8.18, 6.097], [5.008, 0.986, 2.649], [6.714, 8.332, 3.07], [9.153, 5.745, 10.675], [3.243, 4.362, 5.226], [0.304, 0.788, 4.789], [5.886, 2.718, 6.239], [3.792, 5.733, 10.323], [2.036, 5.377, 1.698], [10.309, 4.206, 2.288], [5.649, 10.217, 5.71], [10.309, 2.201, 7.464]], "Na": [[6.2, 8.054, 8.705], [2.026, 1.979, 2.399], [8.033, 9.269, 0.6], [10.122, 0.885, 1.645], [2.648, 2.027, 7.034], [0.797, 6.424, 5.17], [6.593, 0.447, 8.462], [8.131, 2.082, 4.056], [9.069, 6.549, 3.207], [1.132, 4.855, 8.771], [3.948, 7.233, 4.374], [8.328, 5.108, 7.382], [8.601, 10.76, 6.781]], "O": [[10.591, 2.299, 4.13], [2.112, 8.673, 1.435], [6.941, 3.676, 5.154], [4.628, 10.794, 4.063], [2.477, 0.389, 8.787], [3.72, 10.24, 6.25], [1.989, 6.328, 0.116], [8.267, 0.82, 0.094], [7.887, 7.039, 10.8], [6.143, 8.71, 4.684], [10.747, 0.541, 10.258], [2.628, 8.596, 9.882], [5.897, 8.984, 1.691], [4.843, 7.098, 0.011], [1.577, 3.826, 5.232], [1.159, 3.932, 1.955], [2.025, 0.679, 4.497], [4.227, 3.171, 5.984], [2.061, 6.479, 3.041], [3.962, 7.91, 7.524], [10.225, 10.629, 3.644], [6.542, 6.563, 2.792], [3.333, 5.649, 8.612], [6.615, 9.429, 6.983], [6.411, 3.291, 7.866], [9.966, 5.641, 1.367], [0.79, 2.648, 8.516], [4.856, 10.105, 9.725], [8.895, 9.797, 9.141], [5.901, 2.224, 10.31], [5.368, 4.807, 9.939], [5.364, 5.952, 6.539], [7.898, 4.456, 10.76], [0.005, 8.213, 10.586], [8.409, 8.798, 2.848], [3.683, 4.875, 1.152], [8.964, 9.113, 5.4], [8.343, 7.512, 7.603], [6.682, 1.366, 2.398], [9.163, 2.919, 1.952], [8.985, 1.514, 8.431], [4.091, 2.437, 2.792], [4.005, 2.721, 8.849], [10.009, 3.597, 6.414], [4.165, 0.199, 1.28], [6.234, 4.111, 1.897], [2.864, 5.931, 6.047], [4.338, 4.979, 3.921], [0.822, 8.508, 7.658], [2.291, 1.817, 0.15], [6.308, 1.029, 6.026], [2.634, 8.98, 4.16], [7.809, 6.604, 5.23], [10.009, 5.992, 9.165], [10.747, 0.83, 6.461], [10.206, 4.808, 4.012], [10.792, 8.099, 3.693]], "Si": [[10.812, 3.659, 4.984], [3.172, 10.403, 4.7], [3.908, 6.314, 7.237], [5.466, 3.369, 9.163], [9.579, 9.172, 3.921], [1.531, 7.934, 0.062], [9.242, 0.476, 9.673]], "Zr": [[6.466, 5.857, 0.725], [4.323, 9.094, 0.537], [7.464, 2.582, 0.992], [6.325, 5.458, 4.748], [9.913, 7.995, 8.67], [3.979, 1.161, 10.219], [2.602, 9.316, 7.963]]}}, "run_times": ["melt and quench on the learned potential PET-MAD-S 1.6 (with VASP's single points, to correct its pressure), 6 runs (96 to 99 atoms): 3,165 to 7,351 s each on 4 vCPUs (AMD EPYC, Intel Xeon).", "r²SCAN+rVV10 relaxation in VASP, 6 runs (96 to 99 atoms): 525 to 1,505 s each on 16 vCPUs (AMD EPYC, Intel Xeon).", "r²SCAN response to a field in VASP, 4 runs (96 to 99 atoms): 1,007 to 1,757 s each on 16 vCPUs (AMD EPYC).", "r²SCAN+rVV10 force constants in VASP, 4 runs (96 to 99 atoms): 791 to 1,365 s each on 16 vCPUs (AMD EPYC).", "r²SCAN+rVV10 elastic constants in VASP, 6 runs (96 to 99 atoms): 1,275 to 2,756 s each on 16 vCPUs (AMD EPYC, Intel Xeon).", "HSE06 levels in VASP, 4 runs (96 to 99 atoms): 122 to 257 s each on 16 vCPUs (AMD EPYC, Intel Xeon).", "r²SCAN optical spectrum in VASP, 4 runs (96 to 99 atoms): 352 to 506 s each on 16 vCPUs (AMD EPYC, Intel Xeon)."]}